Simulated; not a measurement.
{"formula": "ZnSe", "space_group": "P6_3mc", "property": "point defect", "of": {"defect": "N on Se's site"}, "method": {"name": "r²SCAN supercell at one k-point, searched from several starting structures in PBEsol, corrected for its size, and set against HSE06's band edges", "program": "VASP 6.6.1, with our DFT code for the band edges and the permittivity, and pydefect 0.10.1 for the correction", "known_error": "Twenty-four acceptors' levels were 0.26 eV from measured ones on average, and mostly too deep; formation energies were 0.5 eV off for Schottky and Frenkel pairs, nearly all in halides, and a like calculation of neutral oxygen vacancies was 0.8 eV off."}, "notes": ["Charges from +1 to −1 were calculated, in a supercell of 48 atoms whose images lie 10.4 Å apart. There, at one mean-value k-point, away from Γ, VASP relaxed eight defect structures with PBEsol, and then, with r²SCAN, the best at each charge that the defect held. A relaxation stops, often at its first step in the second functional, once it is predicted to gain under 4 meV more in the first or 8 meV in the second, and that gain is counted. One that runs out of steps may have up to 50 meV left. The size correction (after Kumagai and Oba) uses a static permittivity of 9.1 to 9.6 by axis.", "N₂ is taken as no richer than at 1000 K and 1 bar, and all else is at 0 K.", "The remaining notes are on the crystal's structure and ground state.", "The gap in r²SCAN is typically 20 to 30% too narrow, by our tests."], "caution": "Some of these results are doubtful; see the notes after them.", "structure": {"cell": {"a": 4, "c": 6.57}, "sites": [["Zn", "2b", "1/3", "2/3", 0], ["Se", "2b", "1/3", "2/3", 0.374]], "relaxed_in": "r²SCAN", "starting_structure": "a measured one from the Crystallography Open Database"}, "values": {"host_band_gap_eV": 2.46, "stable_charges": [0, -1], "transition_levels": [{"charges": "0/-1", "above_valence_band_eV": 0.11, "below_conduction_band_eV": 2.35, "kind": "shallow acceptor"}], "formation_energy_with_fermi_level_at_valence_band_top_eV": {"+1": 3.26, "0": 2.79, "-1": 2.9}, "formation_energy_with_fermi_level_in_mid_gap_eV": 1.67, "growth_for_these_energies": {"favours_the_defect": "most", "chemical_potentials_from_elements_at_0_K_eV": {"N": -1.03, "Se": -1.69}, "in_equilibrium_with": ["N₂ gas at 1000 K and 1 bar", "elemental Zn"]}}, "measured": ["Measured on ZnSe (F-43m): defect level above the valence band 114 meV (for N, acceptor, LPE and OMCVD-grown, photoluminescence).", "Measured on ZnSe (phase not stated): defect level above the valence band 103 meV (for N, 77 K, acceptor, ion-implanted, from free-to-acceptor emission, photoluminescence).", "Measured on ZnSe (F-43m): defect level above the valence band 0.114 eV (for N, acceptor, LPE and OMCVD-grown, photoluminescence).", "Measured on ZnSe (F-43m): defect level above the valence band 0.112 eV (for N, acceptor, approximate, photoluminescence).", "Measured on ZnSe (F-43m): defect level above the valence band 112 meV (for N, acceptor, approximate, photoluminescence).", "Measured on ZnSe (F-43m): defect level above the valence band 111 meV, or 0.111 eV (for N, shallow acceptor)."], "ground_state": {"method": "r²SCAN", "program": "our DFT code", "energy_above_hull_meV_per_atom": 0, "magnetic_order": "none"}, "notes_on_the_results": {"notes": ["Aligned by the mean electrostatic potential, HSE06's valence-band top lies 0.33 eV below r²SCAN's, and its conduction-band bottom 0.21 eV above r²SCAN's, whose gap is 1.92 eV with the supercell's settings. Unless it is said below, a deep level stays put while those edges move, so its depth changes by that edge's shift.", "The level (0/−1) is shallow: no deeper state of its hole was found by a search that began in PBEsol, and a hydrogen-like model with a calculated band mass of 0.67 free-electron masses binds it by roughly 0.11 eV. No positive state was found to be stable in the gap (though the crossing (+1/−1) lies only 0.18 eV inside the valence band).", "At a charge of −1, it has 4 Zn at 1.97 Å, where Se had 4 Zn at 2.45 Å.", "At a charge of +1 it or the atoms near it can rearrange, but the best such structure that was found misses being stable by 0.47 eV where it comes nearest: it has 3 Zn at 2.00 to 2.03 Å and 1 Se at 2.01 Å, where Se had 4 Zn at 2.45 Å (of which 1 Zn is now 4.13 Å away), and lies 1.1 Å off the site, and one Se atom has moved 1.0 Å towards the defect's site.", "Only the nearest neighbours are listed, so longer bonds may be left out. HSE06 often makes so wide a gap too narrow, by a few tenths of an eV or, in the widest, by over 2 eV, so levels may lie further from one edge or both than is given, and one just inside the true gap may be missed. The edges' error also passes into the formation energies of charged states, and of those with a shallow or localised carrier.", "Another form of this crystal is 4 meV per atom lower, so this one may be unstable to a distortion that this supercell can't hold."]}, "run_times": {"this_property": ["Our DFT code, r²SCAN single point (4 atoms, 144 k-points): 6 s on 4 vCPUs (AMD EPYC).", "Our DFT code, HSE06 single point (4 atoms, 144 k-points): 9 s on 16 vCPUs (AMD EPYC).", "Our DFT code, r²SCAN single point with band energies (4 atoms, 245 k-points, bands at 4 k-points): 7 s on 4 vCPUs (AMD EPYC).", "Our DFT code, r²SCAN DFPT Γ-point phonons, permittivity and Born charges with their ground state (4 atoms, 196 k-points, further k-points of its own for the field's response): 37 s on 4 vCPUs (AMD EPYC).", "pydefect, finite-size charge corrections, 7 runs: 2 s each on 4 vCPUs, summing to 14 s.", "Its runs, timed or not, include those on the perfect crystal, and any on an element, but not those behind its hull of competing phases."]}}